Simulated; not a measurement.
{"material": "amorphous SiO₂/largely crystalline HfO₂ with an oxide layer of 75% Ta and 25% Cs", "family": "dipole layers between amorphous silica and largely crystalline hafnia", "design": {"dopant": "Ta", "codopant": "Cs", "share": 25}, "added_cations_1e14_per_cm2": {"Cs": 1.81, "Ta": 5.44}, "method": "Learned potentials made this structure. NEP89 quenched the two films, and PET-MAD relaxed them, and then, with every mass set to 25 u, melted the middle of the stack at 5000 K, held it at 3200 K for 4.5 ps, cooled it to 1400 K in 9 ps and then to 100 K, and relaxed it. r²SCAN at 500 eV (PAW, Γ point, dipole correction) then relaxed it for up to 12 steps, towards 0.12 eV/Å. Atoms tagged 0 stayed where the potentials put them, and those tagged 2 moved as one body. The undoped stacks' and crystalline oxides' values were calculated beforehand in the DFT code, with the same PAW files. A threshold shift is the vacuum step of a blank, which is the same stack with a layer of HfO₂, less this stack's.", "check_against_measurements": "This method missed its check: for six elements, differences between mean shifts were 0.32 V off, where 0.25 was allowed and predicting no change gives 0.44. That supports a large change's direction, and not its size. The other quantities are unchecked. No measured shift was compared for Cs.", "limits": "There is no silicon channel, gate metal or fixed charge, and the layer was put at the interface by hand. The potentials have no explicit long-range electrostatics. PET-MAD's energies favour large dipoles more than r²SCAN's do, so it probably exaggerates differences between layers. The slab's free faces can set its gap. The melt's height is fixed by an assumed volume for each oxide, which the added thickness mostly repeats.", "note": "This is one small glass. Its step scatters from glass to glass by 0.6 to 1.2 V, depending on the layer, so only the mean of many is a prediction. A state's shares are as the DFT code divides it among the atoms, and another division would give other shares.", "zero_of_the_shifts": "The blank only adds HfO₂ to HfO₂, which should shift nothing, yet its vacuum step lies 0.26 ± 0.05 V from that of the stack with no layer, for an unknown cause. So the zero of these shifts is unsure by about that much, and those from the blank were mostly more negative than the measured ones.", "threshold_shift_of_all_cells_V": {"mean": -0.837, "standard_error": 0.093, "cells": 128, "mean_from_the_stack_with_no_layer": -0.572}, "r2SCAN": {"vacuum_step_hafnia_less_silica_eV": -0.247, "slab_gap_eV": 3.877, "highest_filled_state_shares": {"O": 0.95, "Si": 0.0, "Hf": 0.05, "Ta": 0.0, "Cs": 0.0}, "lowest_empty_state_shares": {"O": 0.35, "Si": 0.0, "Hf": 0.04, "Ta": 0.61, "Cs": 0.0}, "threshold_shift_V": -1.659, "largest_force_left_eV_per_angstrom": 0.079, "dopants": {"Cs": {"effective_coordination_number": 8.52, "oxygen_bond_angstrom": 3.338, "share_of_its_oxygens_on_Si": 0.33, "share_of_its_oxygens_on_Hf": 0.44}, "Ta": {"effective_coordination_number": 4.84, "oxygen_bond_angstrom": 1.916, "share_of_its_oxygens_on_Si": 0.08, "share_of_its_oxygens_on_Hf": 0.6}}, "Si_O_Si_bridges": 47, "oxygens_on_one_Si": 2, "O_O_bonds": 0}, "structure_from_the_learned_potentials": {"cell_angstrom": [10.5, 10.5, 30.0], "elements": "O O O O O Si O Si O O O O Si O Si O Si O Si O O O O Si O Si Si Si O Si O O O Si O Si Si O Si Si O O Si O O Si O Si O O O O O O O Si Si O O O O Si O O O O O O Si O O Si O Hf O O O O Hf Hf O O Hf O O Hf O O Hf O Hf O O O O O Hf O Hf O O O O O O O Hf O O O Hf Hf Hf O O Hf O Hf Hf O O O Hf Hf Hf O O O O O O Hf Hf Hf O O Hf O O O O O O Hf Ta O O O O O O O Ta O O Ta O O O O O O Ta Ta O Cs Ta Cs", "tags": "000101110101011001100000000101101110000000101101110011000101111110111101122221211211221121212222121122221221211221121212221111222112111211111212111111111111111111111111", "positions_angstrom": [[1.98, 3.914, 7.917], [7.871, 2.614, 8.035], [5.545, 5.747, 6.539], [4.887, 7.803, 10.119], [4.013, 0.08, 5.958], [0.944, 1.258, 12.109], [3.457, 5.596, 10.28], [0.842, 4.444, 11.699], [9.98, 6.447, 5.157], [8.45, 2.722, 12.606], [4.756, 4.007, 8.306], [5.592, 1.21, 10.9], [0.583, 4.335, 8.646], [6.817, 9.512, 10.101], [4.0, 8.628, 11.196], [0.914, 9.46, 8.896], [7.845, 2.907, 6.42], [0.824, 2.875, 12.036], [2.072, 10.459, 9.493], [8.814, 4.104, 5.898], [8.344, 1.584, 5.584], [6.611, 7.559, 8.216], [1.002, 4.284, 5.503], [5.262, 9.753, 6.575], [1.362, 9.98, 6.382], [8.335, 0.04, 6.106], [10.143, 5.045, 5.997], [8.588, 1.256, 11.887], [5.351, 8.254, 5.951], [5.897, 4.802, 12.099], [9.97, 0.576, 12.273], [2.798, 0.661, 8.21], [9.94, 4.99, 12.35], [6.23, 10.317, 11.389], [3.774, 1.553, 12.794], [9.176, 7.733, 5.795], [5.084, 4.227, 6.737], [10.095, 8.07, 7.092], [2.203, 3.553, 6.329], [0.196, 9.522, 7.447], [6.27, 3.27, 6.169], [4.989, 9.603, 8.162], [4.685, 2.262, 11.733], [9.394, 0.018, 7.362], [8.53, 1.447, 10.281], [4.439, 4.394, 9.814], [2.123, 1.965, 6.024], [3.298, 6.026, 11.877], [7.45, 0.205, 12.395], [5.877, 4.784, 10.481], [6.756, 10.362, 6.446], [8.835, 9.25, 5.178], [3.023, 7.616, 11.959], [5.105, 9.399, 12.124], [10.26, 2.956, 8.819], [2.582, 0.539, 6.611], [6.294, 7.138, 6.668], [3.159, 9.679, 10.36], [7.734, 7.048, 5.988], [4.725, 5.76, 12.639], [8.473, 4.024, 10.347], [8.578, 4.222, 11.956], [7.405, 5.182, 12.566], [2.096, 5.111, 12.407], [1.446, 0.936, 10.604], [10.331, 5.324, 7.6], [3.864, 3.09, 10.609], [0.806, 4.891, 10.137], [8.756, 2.75, 9.354], [5.652, 3.277, 12.586], [3.7, 4.014, 5.92], [5.854, 8.628, 9.132], [3.32, 4.712, 18.86], [1.814, 7.348, 23.315], [5.311, 0.666, 24.843], [0.063, 0.979, 23.017], [5.31, 3.473, 24.781], [2.5, 6.537, 14.48], [8.814, 2.098, 23.31], [4.677, 9.878, 16.895], [1.809, 2.394, 21.199], [1.811, 0.666, 24.838], [3.462, 3.614, 20.719], [5.248, 2.294, 21.157], [5.315, 8.726, 24.789], [5.314, 7.35, 23.32], [1.833, 7.96, 20.902], [9.283, 4.359, 16.923], [3.564, 10.014, 24.415], [6.246, 8.665, 16.193], [0.065, 10.016, 24.413], [1.794, 4.96, 20.948], [3.563, 0.98, 23.023], [8.814, 5.913, 24.84], [5.309, 5.912, 24.843], [7.067, 8.758, 22.838], [5.236, 1.029, 19.431], [0.063, 6.232, 23.021], [8.91, 0.934, 19.653], [5.289, 7.472, 21.234], [1.812, 5.912, 24.836], [3.563, 6.233, 23.02], [1.81, 3.473, 24.776], [7.063, 6.234, 23.028], [3.622, 2.335, 19.147], [3.557, 3.502, 22.826], [0.061, 4.762, 24.405], [8.873, 9.878, 16.648], [0.063, 8.753, 22.835], [7.118, 2.042, 19.325], [0.175, 3.584, 20.741], [3.559, 4.762, 24.407], [5.312, 2.098, 23.314], [0.402, 4.57, 18.883], [8.331, 9.433, 19.377], [7.064, 10.016, 24.419], [2.125, 0.433, 16.137], [1.812, 2.098, 23.307], [6.955, 8.514, 20.703], [1.816, 8.724, 24.784], [8.812, 3.474, 24.779], [0.058, 3.504, 22.822], [1.832, 6.211, 19.307], [5.253, 5.793, 18.847], [10.388, 8.652, 20.559], [4.823, 1.539, 17.293], [7.061, 3.507, 22.828], [7.063, 0.983, 23.029], [8.815, 8.725, 24.792], [8.749, 7.66, 21.244], [6.307, 10.24, 18.117], [7.061, 4.763, 24.412], [7.124, 3.677, 20.606], [3.797, 8.711, 20.529], [8.818, 2.297, 21.197], [8.818, 0.667, 24.84], [9.047, 5.655, 18.566], [3.809, 9.988, 18.95], [5.291, 4.757, 20.565], [7.152, 4.937, 18.885], [10.315, 2.218, 19.022], [3.572, 8.756, 22.833], [0.609, 8.684, 15.611], [8.814, 7.352, 23.32], [7.552, 8.75, 17.505], [3.544, 8.294, 16.593], [3.676, 7.181, 19.227], [10.425, 7.043, 19.279], [5.116, 4.51, 17.186], [1.586, 0.735, 13.479], [10.076, 0.036, 20.86], [5.571, 10.002, 20.786], [0.156, 3.196, 17.379], [3.691, 2.772, 15.353], [8.932, 4.734, 20.551], [3.145, 1.157, 14.61], [10.217, 1.616, 16.434], [0.496, 9.779, 18.44], [8.5, 7.122, 17.29], [1.906, 3.469, 16.901], [1.602, 6.259, 17.282], [4.549, 0.032, 14.967], [0.327, 10.232, 16.703], [3.795, 3.203, 17.328], [6.454, 7.58, 18.915], [7.141, 2.414, 15.56], [2.061, 7.42, 15.921], [8.567, 7.889, 13.959]]}, "structure_after_r2SCAN": {"cell_angstrom": [10.5, 10.5, 30.0], "elements": "O O O O O Si O Si O O O O Si O Si O Si O Si O O O O Si O Si Si Si O Si O O O Si O Si Si O Si Si O O Si O O Si O Si O O O O O O O Si Si O O O O Si O O O O O O Si O O Si O Hf O O O O Hf Hf O O Hf O O Hf O O Hf O Hf O O O O O Hf O Hf O O O O O O O Hf O O O Hf Hf Hf O O Hf O Hf Hf O O O Hf Hf Hf O O O O O O Hf Hf Hf O O Hf O O O O O O Hf Ta O O O O O O O Ta O O Ta O O O O O O Ta Ta O Cs Ta Cs", "tags": "000101110101011001100000000101101110000000101101110011000101111110111101122221211211221121212222121122221221211221121212221111222112111211111212111111111111111111111111", "positions_angstrom": [[1.98, 3.914, 7.917], [7.871, 2.614, 8.035], [5.545, 5.747, 6.539], [4.878, 7.766, 10.098], [4.013, 0.08, 5.958], [0.97, 1.256, 12.145], [3.445, 5.553, 10.332], [0.818, 4.435, 11.687], [9.98, 6.447, 5.157], [8.45, 2.675, 12.596], [4.756, 4.007, 8.306], [5.625, 1.171, 10.871], [0.583, 4.335, 8.646], [6.827, 9.469, 10.096], [4.003, 8.591, 11.186], [0.914, 9.46, 8.896], [7.845, 2.907, 6.42], [0.794, 2.863, 11.979], [2.082, 10.446, 9.502], [8.814, 4.104, 5.898], [8.344, 1.584, 5.584], [6.611, 7.559, 8.216], [1.002, 4.284, 5.503], [5.262, 9.753, 6.575], [1.362, 9.98, 6.382], [8.335, 0.04, 6.106], [10.143, 5.045, 5.997], [8.617, 1.21, 11.879], [5.351, 8.254, 5.951], [5.88, 4.753, 12.115], [10.0, 0.548, 12.289], [2.798, 0.661, 8.21], [9.914, 4.963, 12.347], [6.246, 10.278, 11.383], [3.785, 1.455, 12.742], [9.176, 7.733, 5.795], [5.084, 4.227, 6.737], [10.095, 8.07, 7.092], [2.203, 3.553, 6.329], [0.196, 9.522, 7.447], [6.27, 3.27, 6.169], [4.989, 9.603, 8.162], [4.692, 2.201, 11.704], [9.394, 0.018, 7.362], [8.57, 1.409, 10.269], [4.429, 4.37, 9.827], [2.123, 1.965, 6.024], [3.284, 5.996, 11.938], [7.476, 0.157, 12.374], [5.865, 4.758, 10.496], [6.756, 10.362, 6.446], [8.835, 9.25, 5.178], [3.023, 7.592, 11.955], [5.115, 9.36, 12.106], [10.26, 2.956, 8.819], [2.582, 0.539, 6.611], [6.294, 7.138, 6.668], [3.174, 9.634, 10.329], [7.734, 7.048, 5.988], [4.72, 5.712, 12.667], [8.451, 3.991, 10.348], [8.559, 4.178, 11.959], [7.388, 5.126, 12.582], [2.054, 5.096, 12.429], [1.478, 0.897, 10.643], [10.331, 5.324, 7.6], [3.874, 3.036, 10.583], [0.79, 4.909, 10.13], [8.761, 2.726, 9.358], [5.637, 3.22, 12.571], [3.7, 4.014, 5.92], [5.842, 8.614, 9.132], [3.496, 4.693, 18.866], [1.99, 7.348, 23.33], [5.487, 0.665, 24.858], [0.239, 0.978, 23.032], [5.486, 3.472, 24.796], [2.674, 6.503, 14.438], [8.99, 2.098, 23.326], [4.85, 9.869, 16.874], [1.989, 2.384, 21.201], [1.987, 0.665, 24.853], [3.643, 3.599, 20.734], [5.428, 2.286, 21.164], [5.491, 8.725, 24.804], [5.49, 7.349, 23.335], [2.014, 7.956, 20.896], [9.448, 4.35, 16.944], [3.74, 10.014, 24.43], [6.408, 8.633, 16.2], [0.241, 10.016, 24.428], [1.976, 4.956, 20.956], [3.739, 0.979, 23.038], [8.99, 5.913, 24.856], [5.485, 5.911, 24.858], [7.243, 8.757, 22.853], [5.426, 1.016, 19.424], [0.239, 6.231, 23.036], [9.109, 0.926, 19.682], [5.467, 7.472, 21.244], [1.988, 5.912, 24.851], [3.739, 6.232, 23.036], [1.986, 3.472, 24.791], [7.239, 6.233, 23.043], [3.814, 2.322, 19.154], [3.733, 3.502, 22.841], [0.237, 4.761, 24.42], [9.031, 9.813, 16.588], [0.239, 8.752, 22.85], [7.298, 2.029, 19.331], [0.366, 3.585, 20.759], [3.735, 4.762, 24.422], [5.488, 2.098, 23.329], [0.587, 4.562, 18.888], [8.494, 9.436, 19.377], [7.241, 10.015, 24.434], [2.266, 0.438, 16.146], [1.988, 2.097, 23.322], [7.129, 8.507, 20.722], [1.992, 8.723, 24.799], [8.988, 3.474, 24.794], [0.234, 3.503, 22.837], [2.013, 6.204, 19.308], [5.43, 5.773, 18.858], [10.56, 8.633, 20.581], [4.991, 1.534, 17.282], [7.237, 3.506, 22.843], [7.239, 0.983, 23.044], [8.991, 8.724, 24.808], [8.92, 7.65, 21.254], [6.486, 10.245, 18.088], [7.237, 4.763, 24.427], [7.295, 3.658, 20.618], [3.974, 8.698, 20.525], [8.986, 2.273, 21.213], [8.994, 0.666, 24.855], [9.221, 5.638, 18.585], [4.004, 9.965, 18.929], [5.463, 4.75, 20.577], [7.322, 4.932, 18.907], [10.494, 2.216, 19.047], [3.748, 8.756, 22.848], [0.809, 8.661, 15.584], [8.99, 7.351, 23.336], [7.713, 8.73, 17.518], [3.719, 8.282, 16.551], [3.861, 7.163, 19.233], [10.608, 7.026, 19.291], [5.288, 4.503, 17.185], [1.588, 0.827, 13.556], [10.291, 0.024, 20.857], [5.751, 9.999, 20.775], [0.318, 3.183, 17.401], [3.848, 2.772, 15.339], [9.112, 4.71, 20.562], [3.252, 1.169, 14.627], [10.344, 1.599, 16.469], [0.63, 9.782, 18.411], [8.665, 7.099, 17.308], [2.074, 3.422, 16.918], [1.796, 6.254, 17.272], [4.673, 0.047, 14.955], [0.459, 10.21, 16.677], [3.966, 3.196, 17.34], [6.627, 7.58, 18.929], [7.288, 2.465, 15.597], [2.247, 7.39, 15.89], [8.742, 7.796, 14.037]]}, "run_times": ["melt and quench of 2 cells with the learned potential PET-MAD, 64 runs (168 atoms): 2,110 to 6,771 s each on 4 vCPUs (AMD EPYC, Intel Xeon).", "r²SCAN relaxation, 128 runs (168 atoms): 144 to 1,174 s each on 16 vCPUs (AMD EPYC, Intel Xeon).", "HSE06 single point, 4 runs (168 atoms): 467 to 1,101 s each on 16 vCPUs (AMD EPYC)."]}